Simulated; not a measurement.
{"formula": "AuIn8Bi2", "space_group": "C2/m", "property": "optical response and colour of a metal", "method": {"name": "r²SCAN", "program": "dft", "known_error": "In our tests on 21 metals, its reflectance near 633 nm missed the measured one by 4 percentage points in the median, but by 19 to 28 in copper, TiN and AuAl₂, and in an earlier test by 38 in VN."}, "notes": ["The spectrum is that of independent particles, without local fields or spin–orbit coupling. The free electrons' damping isn't calculated, but taken as 0.1 eV. The transitions between bands are smeared by 0.1 eV, and their lifetimes, which would smooth peaks and dips, are left out.", "A reflectance is a flat surface's at normal incidence, and the colour is that of its mirror reflection in daylight. They and ε are means over polarisations. The film is free-standing and has that mean ε, and the sunlight is AM1.5G. The sphere is far smaller than the wavelength, and a value for a range is a mean over photon energy.", "The lowest plasmon is taken as the first energy at which ε₁ rises through zero with an ε₂ under 2, or under 5 if that zero is sharp. The strongest peak of energy loss can lie far higher. Over 8 eV ε₁ often grazes zero, so the plasmon can be many eV wide, and another zero could have counted. Its energy hasn't been tested against measurement."], "caution": "The crystal's structure or ground state is in some doubt; see the notes after the results.", "structure": {"cell": {"a": 18.628, "b": 4.562, "c": 7.598, "beta": 101.95}, "sites": [["Au", "2a", 0, 0, 0], ["In", "4i", 0.1233, 0, 0.8466], ["In", "4i", 0.137, 0, 0.2767], ["In", "4i", 0.2855, 0, 0.8829], ["In", "4i", 0.4962, 0, 0.7627], ["Bi", "4i", 0.3641, 0, 0.4277]], "relaxed_in": "r²SCAN", "starting_structure": "a calculated one from the Alexandria database"}, "values": {"unscreened_plasma_energy_of_free_electrons_eV": 4.61, "least_unscreened_plasma_energy_over_polarisations_eV": 3.17, "polarisation_of_plasmon_and_onset": "in the direction in which the crystal conducts best", "lowest_plasmon_eV": 10.97, "interband_onset_eV": null, "reflectance_percent": {"450 nm": 74, "550 nm": 74, "633 nm": 76, "650 nm": 76}, "permittivity_at_633_nm": {"ε1": -22, "ε2": 25}, "interband_ε2": {"0.5 eV": 116, "0.75 eV": 85, "1 eV": 72, "1.25 eV": 55, "1.5 eV": 40, "2 eV": 24, "3 eV": 11, "5 eV": 2.8}, "plasmonic_quality_−ε1/ε2_at_633_nm": 0.88, "colour_CIELAB": {"L*": 89, "a*": 1, "b*": 1, "C*": 1}, "sunlight_absorbed_by_an_opaque_piece_percent": 24, "daylight_through_a_10_nm_film_percent": 16, "width_of_hyperbolic_range_eV": 0.0, "absorption_of_a_small_sphere_in_water_um2_per_um3": {"400 to 700 nm": 9.7, "700 to 1350 nm": 2.3}, "mean_interband_ε2_from_800_to_2500_nm": 70}, "ground_state": {"method": "r²SCAN", "program": "dft", "energy_above_hull_meV_per_atom": 79, "magnetic_order": "none"}, "notes_on_the_results": {"notes": ["The free electrons' plasma energy is 4.61 eV (5.3 at 3° from c, 5.1 along b and 3.2 nearly perpendicular to the bc plane). The plasmon is given for light polarised in the direction in which the crystal conducts best. With the transitions between bands, the lowest plasmon lies at 10.97 eV, where that polarisation's ε₁ rises through zero and ε₂, with the free electrons' part, is 0.40.", "For light polarised in the direction in which the crystal conducts best, the ε₂ of the transitions between bands is already over 1 at 0.3 eV, the lowest energy that is looked at, so no onset is given. A clear window, in which it stays under 1 just above the plasmon, is looked for only where the plasmon lies under 5 eV.", "At 633 nm, by axis, ε is −28 + 21i at 14° from c, −26 + 23i along b and −12 + 31i at 26° from a. Depending on the polarisation, the reflectance runs from 69 to 81%, a contrast of 13 points by the unrounded values.", "The absorption of a small sphere of it in water has no strong, clear peak between 0.5 and 5 eV, but rises to 145 μm² per μm³ by 5 eV. The sphere's plasmon needs ε₁ near −3.5 and a small ε₂.", "From 0.53 eV to 1.24 eV, ε₁ is negative for one polarisation and positive for another. But to count as hyperbolic it has to be larger in size than ε₂ in both, and no such range is 0.05 eV wide. Within that stretch it comes nearest at 0.76 eV, where ε is −65 + 108i at 3° from c and 13 + 66i nearly perpendicular to the bc plane.", "The remaining notes are on the crystal's structure and ground state.", "Started from a learned potential's guess instead, DFT relaxes the crystal into another form, with space group Immm and 28.10 Å³ per atom, which is 4 meV per atom lower."]}, "run_times": {"this_property": ["r²SCAN single point with independent-particle optics (11 atoms, 200 k-points, 100-point k-mesh for the optics, 164 bands, k·p interpolation between the k-points): 59 s on 16 vCPUs (AMD EPYC)."]}}